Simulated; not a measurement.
{"material": "amorphous SiO₂/largely crystalline HfO₂ with an oxide layer of 75% Po and 25% Ta", "family": "dipole layers between amorphous silica and largely crystalline hafnia", "design": {"dopant": "Po", "codopant": "Ta", "share": 25}, "added_cations_1e14_per_cm2": {"Po": 5.44, "Ta": 1.81}, "method": "Learned potentials made this structure. NEP89 quenched the two films, and PET-MAD relaxed them, and then, with every mass set to 25 u, melted the middle of the stack at 5000 K, held it at 3200 K for 4.5 ps, cooled it to 1400 K in 9 ps and then to 100 K, and relaxed it. r²SCAN at 500 eV (PAW, Γ point, dipole correction) then relaxed it for up to 12 steps, towards 0.12 eV/Å. Atoms tagged 0 stayed where the potentials put them, and those tagged 2 moved as one body. The undoped stacks' and crystalline oxides' values were calculated beforehand in the DFT code, with the same PAW files. A threshold shift is the vacuum step of a blank, which is the same stack with a layer of HfO₂, less this stack's.", "check_against_measurements": "This method missed its check: for six elements, differences between mean shifts were 0.32 V off, where 0.25 was allowed and predicting no change gives 0.44. That supports a large change's direction, and not its size. The other quantities are unchecked. No measured shift was compared for Po.", "limits": "There is no silicon channel, gate metal or fixed charge, and the layer was put at the interface by hand. The potentials have no explicit long-range electrostatics. PET-MAD's energies favour large dipoles more than r²SCAN's do, so it probably exaggerates differences between layers. The slab's free faces can set its gap. The melt's height is fixed by an assumed volume for each oxide, which the added thickness mostly repeats.", "note": "This is one small glass. Its step scatters from glass to glass by 0.6 to 1.2 V, depending on the layer, so only the mean of many is a prediction. A state's shares are as the DFT code divides it among the atoms, and another division would give other shares.", "zero_of_the_shifts": "The blank only adds HfO₂ to HfO₂, which should shift nothing, yet its vacuum step lies 0.26 ± 0.05 V from that of the stack with no layer, for an unknown cause. So the zero of these shifts is unsure by about that much, and those from the blank were mostly more negative than the measured ones.", "threshold_shift_of_all_cells_V": {"mean": -0.857, "standard_error": 0.063, "cells": 126, "mean_from_the_stack_with_no_layer": -0.587}, "r2SCAN": {"vacuum_step_hafnia_less_silica_eV": -0.981, "slab_gap_eV": 3.451, "highest_filled_state_shares": {"O": 0.95, "Si": 0.0, "Hf": 0.04, "Po": 0.0, "Ta": 0.0}, "lowest_empty_state_shares": {"O": 0.48, "Si": 0.01, "Hf": 0.02, "Po": 0.47, "Ta": 0.03}, "threshold_shift_V": -0.074, "largest_force_left_eV_per_angstrom": 0.292, "dopants": {"Po": {"effective_coordination_number": 3.96, "oxygen_bond_angstrom": 2.101, "share_of_its_oxygens_on_Si": 0.05, "share_of_its_oxygens_on_Hf": 0.62}, "Ta": {"effective_coordination_number": 4.82, "oxygen_bond_angstrom": 1.929, "share_of_its_oxygens_on_Si": 0.5, "share_of_its_oxygens_on_Hf": 0.2}}, "Si_O_Si_bridges": 43, "oxygens_on_one_Si": 10, "O_O_bonds": 0}, "structure_from_the_learned_potentials": {"cell_angstrom": [10.5, 10.5, 29.0], "elements": "O Si O O O Si Si Si Si O O Si O O Si O O Si O O O Si O O O O O Si Si Si O O O O O Si O Si O Si O O O Si Si O O O Si Si O O Si O Si O O O O O O Si O O Si O O O O O O Si Hf O O Hf O Hf O Hf O O Hf O Hf O O O O O Hf Hf Hf O O Hf O O O Hf O Hf O Hf O O O O Hf Hf Hf Hf O Hf O O O Hf O O O O O Hf O Hf O O O O Hf O O O O Hf O O O O O Hf O O Po O O O O O Po Ta Po O O Po O Po Po O O O Ta O O O O O O", "tags": "0001011010000111101011011110001101000101110000011001111010000110010101112222112111222211111122212211222211112211122221122121221111122111212222111111111111111111111111111", "positions_angstrom": [[9.705, 2.914, 5.097], [5.353, 4.503, 6.508], [2.316, 9.972, 5.622], [1.344, 7.688, 15.005], [0.91, 6.389, 7.438], [8.211, 5.92, 12.048], [1.239, 9.213, 15.641], [0.956, 6.766, 5.838], [2.187, 8.456, 10.678], [6.154, 0.969, 7.704], [7.594, 1.298, 5.535], [10.492, 2.656, 8.248], [0.578, 3.699, 7.152], [7.331, 8.756, 9.442], [3.451, 1.75, 11.174], [1.47, 7.398, 9.706], [2.136, 9.887, 9.865], [9.18, 1.547, 5.874], [5.542, 10.309, 9.984], [6.654, 5.392, 6.129], [2.449, 0.724, 12.057], [1.282, 10.271, 12.719], [1.204, 1.643, 8.625], [10.284, 0.347, 12.494], [1.098, 1.01, 18.061], [8.127, 1.004, 18.167], [6.852, 3.55, 10.312], [7.882, 5.614, 7.134], [3.874, 9.891, 6.158], [2.011, 6.292, 8.623], [8.845, 6.37, 13.478], [6.269, 6.237, 9.69], [5.508, 2.968, 5.991], [4.267, 5.214, 11.137], [10.183, 0.298, 5.524], [0.75, 9.684, 6.087], [4.953, 0.424, 5.456], [7.596, 7.201, 9.404], [9.308, 1.839, 7.472], [2.692, 4.733, 11.119], [10.044, 0.067, 9.915], [2.617, 3.126, 11.258], [0.666, 5.363, 5.015], [6.073, 1.426, 6.138], [3.725, 6.947, 6.321], [9.153, 5.271, 6.29], [5.13, 4.514, 8.129], [2.156, 4.985, 9.564], [8.502, 3.347, 10.608], [10.303, 4.247, 5.831], [4.221, 5.457, 5.863], [9.729, 3.343, 9.505], [0.926, 0.078, 9.046], [7.926, 10.056, 11.541], [6.315, 4.649, 9.242], [3.804, 10.355, 7.723], [8.609, 1.919, 11.289], [2.442, 7.147, 5.385], [4.506, 8.368, 6.084], [0.769, 9.697, 7.721], [0.193, 8.203, 5.622], [6.659, 9.434, 10.744], [6.048, 8.333, 11.74], [7.91, 7.113, 7.785], [4.909, 0.551, 8.672], [1.374, 8.789, 12.055], [7.689, 4.542, 8.355], [3.981, 1.6, 9.617], [3.37, 6.848, 7.917], [1.476, 10.226, 14.314], [8.536, 6.811, 10.69], [9.235, 0.455, 11.272], [1.065, 6.605, 23.546], [1.057, 2.603, 21.978], [1.065, 5.128, 22.162], [4.563, 1.351, 23.558], [7.937, 6.222, 18.421], [1.11, 2.315, 19.743], [2.815, 5.454, 23.978], [2.93, 5.034, 18.525], [8.115, 4.072, 15.211], [6.385, 10.38, 16.393], [6.313, 4.014, 22.452], [6.315, 0.203, 23.985], [1.062, 1.348, 23.558], [8.061, 10.382, 22.164], [4.577, 0.942, 18.261], [2.734, 3.786, 20.22], [2.92, 9.008, 20.286], [5.723, 2.564, 14.597], [6.293, 5.007, 18.749], [4.56, 2.311, 19.809], [8.064, 6.604, 23.549], [4.56, 7.852, 21.971], [1.063, 10.383, 22.157], [2.1, 5.97, 14.401], [2.812, 2.645, 23.933], [8.058, 2.604, 21.973], [6.151, 10.27, 13.734], [9.859, 10.157, 18.452], [6.316, 7.894, 23.926], [8.062, 1.353, 23.557], [4.564, 10.379, 22.17], [2.813, 4.012, 22.457], [6.359, 1.246, 20.013], [1.158, 4.381, 15.102], [2.788, 1.21, 20.011], [9.416, 6.328, 16.303], [6.313, 9.266, 22.454], [9.812, 9.269, 22.443], [6.344, 10.296, 18.529], [2.869, 10.194, 18.452], [7.823, 3.652, 18.265], [4.564, 6.599, 23.553], [2.807, 7.897, 23.924], [9.806, 2.648, 23.934], [8.059, 7.854, 21.964], [1.158, 7.571, 19.884], [2.928, 6.451, 20.03], [9.814, 5.459, 23.976], [4.562, 5.128, 22.163], [3.627, 7.89, 11.101], [9.814, 7.899, 23.914], [4.6, 7.688, 19.879], [4.56, 2.6, 21.973], [2.812, 9.265, 22.449], [3.117, 2.226, 15.639], [1.083, 9.004, 18.577], [8.426, 1.326, 15.135], [6.324, 9.045, 20.294], [8.033, 7.702, 19.867], [9.814, 0.204, 23.974], [6.314, 5.453, 23.977], [6.278, 5.515, 16.318], [1.525, 3.524, 17.929], [8.136, 2.316, 19.8], [2.809, 0.202, 23.977], [6.259, 6.491, 20.168], [8.063, 5.131, 22.161], [1.066, 7.853, 21.96], [6.31, 2.645, 23.928], [9.811, 4.016, 22.457], [6.322, 3.754, 20.353], [9.738, 8.988, 20.302], [9.781, 5.21, 18.314], [9.878, 3.714, 20.157], [1.21, 6.183, 18.276], [8.845, 4.48, 11.695], [9.894, 1.171, 19.954], [3.278, 5.684, 16.107], [4.875, 7.023, 16.156], [8.042, 5.998, 15.205], [7.704, 9.798, 14.97], [4.644, 6.325, 18.204], [10.314, 9.628, 16.356], [1.241, 2.548, 16.052], [9.842, 6.503, 19.95], [4.54, 1.037, 14.123], [7.154, 2.514, 16.126], [2.566, 9.565, 16.521], [6.615, 5.858, 12.4], [2.013, 5.464, 12.401], [4.941, 6.78, 12.039], [4.663, 8.929, 18.28], [4.731, 1.752, 12.192], [4.614, 3.77, 18.384], [6.964, 7.652, 15.191], [4.157, 6.724, 13.764], [8.059, 8.992, 18.319]]}, "structure_after_r2SCAN": {"cell_angstrom": [10.5, 10.5, 29.0], "elements": "O Si O O O Si Si Si Si O O Si O O Si O O Si O O O Si O O O O O Si Si Si O O O O O Si O Si O Si O O O Si Si O O O Si Si O O Si O Si O O O O O O Si O O Si O O O O O O Si Hf O O Hf O Hf O Hf O O Hf O Hf O O O O O Hf Hf Hf O O Hf O O O Hf O Hf O Hf O O O O Hf Hf Hf Hf O Hf O O O Hf O O O O O Hf O Hf O O O O Hf O O O O Hf O O O O O Hf O O Po O O O O O Po Ta Po O O Po O Po Po O O O Ta O O O O O O", "tags": "0001011010000111101011011110001101000101110000011001111010000110010101112222112111222211111122212211222211112211122221122121221111122111212222111111111111111111111111111", "positions_angstrom": [[9.705, 2.914, 5.097], [5.353, 4.503, 6.508], [2.316, 9.972, 5.622], [2.023, 8.01, 14.836], [0.91, 6.389, 7.438], [8.462, 6.022, 11.896], [1.9, 9.558, 15.36], [0.956, 6.766, 5.838], [2.348, 8.413, 10.571], [6.154, 0.969, 7.704], [7.594, 1.298, 5.535], [10.492, 2.656, 8.248], [0.578, 3.699, 7.152], [7.427, 8.842, 9.366], [3.472, 1.772, 11.113], [1.477, 7.343, 9.748], [2.286, 9.785, 9.7], [9.18, 1.547, 5.874], [5.534, 10.292, 9.965], [6.654, 5.392, 6.129], [2.152, 0.91, 11.566], [1.418, 10.342, 12.515], [1.204, 1.643, 8.625], [10.321, 0.152, 12.524], [1.805, 1.375, 17.62], [8.853, 1.371, 17.706], [6.953, 3.594, 10.358], [7.882, 5.614, 7.134], [3.874, 9.891, 6.158], [2.011, 6.292, 8.623], [9.222, 6.675, 13.173], [6.363, 6.322, 9.707], [5.508, 2.968, 5.991], [4.638, 5.079, 10.816], [10.183, 0.298, 5.524], [0.75, 9.684, 6.087], [4.953, 0.424, 5.456], [7.682, 7.282, 9.357], [9.308, 1.839, 7.472], [3.012, 4.775, 10.973], [10.195, 0.038, 9.958], [2.844, 3.234, 11.314], [0.666, 5.363, 5.015], [6.073, 1.426, 6.138], [3.725, 6.947, 6.321], [9.153, 5.271, 6.29], [5.13, 4.514, 8.129], [2.289, 4.972, 9.51], [8.598, 3.389, 10.621], [10.303, 4.247, 5.831], [4.221, 5.457, 5.863], [9.77, 3.386, 9.479], [1.034, 0.066, 9.03], [8.002, 10.146, 11.436], [6.298, 4.676, 9.295], [3.804, 10.355, 7.723], [8.823, 1.978, 11.335], [2.442, 7.147, 5.385], [4.506, 8.368, 6.084], [0.769, 9.697, 7.721], [0.193, 8.203, 5.622], [6.744, 9.511, 10.66], [6.21, 8.353, 11.636], [7.91, 7.113, 7.785], [4.909, 0.551, 8.672], [1.66, 8.82, 11.992], [7.689, 4.542, 8.355], [4.042, 1.653, 9.573], [3.37, 6.848, 7.917], [1.999, 10.521, 13.99], [8.729, 6.872, 10.522], [9.357, 0.479, 11.259], [1.799, 6.966, 23.072], [1.79, 2.964, 21.504], [1.798, 5.489, 21.688], [5.297, 1.712, 23.084], [8.617, 6.587, 17.87], [1.815, 2.678, 19.335], [3.548, 5.815, 23.504], [3.611, 5.385, 18.064], [8.739, 4.375, 14.87], [7.01, 10.774, 16.017], [7.046, 4.375, 21.978], [7.049, 0.564, 23.511], [1.795, 1.709, 23.084], [8.795, 10.742, 21.69], [5.282, 1.321, 17.795], [3.461, 4.124, 19.761], [3.65, 9.362, 19.829], [6.183, 2.667, 14.281], [7.001, 5.355, 18.287], [5.27, 2.683, 19.354], [8.797, 6.965, 23.075], [5.293, 8.213, 21.497], [1.797, 10.744, 21.683], [2.574, 6.213, 14.242], [3.545, 3.006, 23.459], [8.792, 2.965, 21.499], [6.472, 10.317, 13.52], [10.547, 10.506, 18.036], [7.049, 8.255, 23.452], [8.796, 1.714, 23.083], [5.298, 10.74, 21.696], [3.547, 4.373, 21.983], [7.075, 1.609, 19.549], [1.55, 4.688, 14.913], [3.503, 1.56, 19.564], [10.155, 6.616, 15.847], [7.046, 9.627, 21.98], [10.546, 9.63, 21.969], [7.051, 10.644, 18.109], [3.596, 10.556, 18.062], [8.533, 4.003, 17.792], [5.297, 6.96, 23.079], [3.54, 8.258, 23.45], [10.539, 3.009, 23.46], [8.792, 8.215, 21.49], [1.851, 7.91, 19.421], [3.632, 6.808, 19.563], [10.548, 5.82, 23.502], [5.296, 5.489, 21.689], [3.822, 7.808, 10.844], [10.547, 8.26, 23.44], [5.311, 8.034, 19.429], [5.293, 2.961, 21.499], [3.545, 9.626, 21.975], [3.533, 2.633, 15.147], [1.828, 9.348, 18.117], [8.93, 1.628, 14.604], [7.035, 9.389, 19.826], [8.734, 8.029, 19.386], [10.548, 0.565, 23.5], [7.047, 5.814, 23.503], [6.811, 5.74, 15.878], [2.121, 3.868, 17.534], [8.848, 2.687, 19.338], [3.542, 0.563, 23.503], [6.983, 6.832, 19.707], [8.796, 5.492, 21.687], [1.799, 8.214, 21.486], [7.044, 3.006, 23.454], [10.545, 4.377, 21.983], [7.044, 4.105, 19.877], [10.466, 9.334, 19.821], [10.48, 5.543, 17.857], [10.592, 4.087, 19.683], [1.879, 6.506, 17.842], [9.038, 4.544, 11.648], [10.602, 1.536, 19.518], [3.841, 5.918, 15.86], [5.459, 7.27, 15.745], [8.631, 6.289, 14.956], [8.191, 10.078, 14.542], [5.35, 6.68, 17.774], [10.982, 10.003, 16.024], [1.701, 2.823, 15.754], [10.511, 6.858, 19.467], [4.917, 1.113, 14.192], [7.724, 2.77, 15.676], [3.299, 10.015, 16.074], [6.89, 5.941, 12.317], [2.546, 5.683, 12.237], [5.195, 6.754, 11.76], [5.36, 9.282, 17.825], [4.655, 1.484, 12.2], [5.321, 4.122, 17.919], [7.569, 7.979, 15.081], [4.587, 6.829, 13.553], [8.758, 9.349, 17.865]]}, "run_times": ["melt and quench of 2 cells with the learned potential PET-MAD, 64 runs (169 atoms): 2,143 to 4,948 s each on 4 vCPUs (AMD EPYC, Intel Xeon).", "r²SCAN relaxation, 128 runs (169 atoms): 543 to 2,041 s each on 16 vCPUs (AMD EPYC, Intel Xeon).", "HSE06 single point, 4 runs (169 atoms): 779 to 1,603 s each on 16 vCPUs (AMD EPYC)."]}